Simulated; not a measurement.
{"formula": "Cu2CdGeSe4", "space_group": "I-42m", "property": "point defect", "of": {"defect": "Co on Cu's site"}, "method": {"name": "HSE06 supercell at one k-point, with the atoms held where r²SCAN left them after a search in PBEsol, and corrected for its size", "program": "VASP 6.6.1, with our DFT code for the band gap and the permittivities, and pydefect 0.10.1 for the correction", "known_error": "Twelve levels of V to Ni in five semiconductors, none an oxide or halide, lay 0.2 eV too near the valence band on average and up to 0.75."}, "notes": ["Charges from +4 to −2 were calculated, in a supercell of 48 atoms whose images lie 10.7 Å apart. There, at one mean-value k-point, away from Γ, VASP relaxed 36 defect structures with PBEsol, and then, with r²SCAN, the best at each charge that the defect held. A relaxation stops, often at its first step in the second functional, once it is predicted to gain under 4 meV more in the first or 8 meV in the second, and that gain is counted. One that runs out of steps may have up to 50 meV left. The size correction (after Kumagai and Oba) uses a static permittivity of 13.2 to 13.5 by axis, from our DFT code's perturbation theory with r²SCAN. That functional gives this crystal a direct gap of only 0.16 eV, so the permittivity is a rough one, from a coarse k-mesh that avoids the points of high symmetry.", "VASP then ran HSE06 on four of the defect's structures and on the perfect cell, with the atoms held. Those are the states that were stable in r²SCAN or might become so, with any other spin that lay lowest in PBEsol but that neither of the two could hold, and the hybrid hasn't tested any other charge. The valence-band top is the perfect cell's highest level, moved by r²SCAN's step from its k-point to the true top, and the gap of 0.8 eV is HSE06's by our DFT code.", "Where Co has a partly filled d or f shell, its levels are less sure, since its structures and spins come from semilocal functionals, and a hybrid too can misplace such a shell.", "Only the nearest neighbours are listed, so longer bonds may be left out.", "The remaining notes are on the crystal's structure and ground state.", "r²SCAN puts Cu's and Ag's filled d levels too high, so such a compound's gap is typically 0.6 to 1.1 eV too narrow, and can close."], "caution": "Some of these results are doubtful; see the notes after them.", "values": {"host_band_gap_eV": 0.85, "stable_charges": [1, 0], "further_charges_may_be_stable": true, "transition_levels": [{"charges": "+1/0", "above_valence_band_eV": null, "below_conduction_band_eV": null}]}, "structure": {"cell": {"a": 5.773, "c": 11.081}, "sites": [["Cu", "4d", 0, 0.5, 0.25], ["Cd", "2a", 0, 0, 0], ["Ge", "2b", 0, 0, 0.5], ["Se", "8i", 0.2307, 0.2307, 0.3648]], "relaxed_in": "r²SCAN", "starting_structure": "a calculated one from the Materials Project"}, "ground_state": {"method": "r²SCAN", "program": "our DFT code", "energy_above_hull_meV_per_atom": 3, "magnetic_order": "none"}, "notes_on_the_results": {"notes": ["As the Fermi level rises through the gap, the defect's charge goes from +1 to 0. (+1/0) isn't settled: at a charge of 0, a further electron may well be held like the one before it, but this method can't show by how much. It isn't known whether the defect can turn negative.", "Counting from the valence-band top, the study from r²SCAN's energies, in the same gap, has (+1/0) at 0.79 eV.", "At a charge of +1, with three unpaired electrons and 91% of the atoms' spin on one Co, it has 4 Se at 2.41 Å, where Cu had 4 Se at 2.41 Å.", "In HSE06 some of the charge is in a band at a charge of +4 and +2, so those are left out.", "These further numbers aren't settled. By HSE06's own states, at +4, +2, +1 and 0, (+1/0) lies 0.13 eV inside the conduction band.", "The remaining notes are on the crystal's structure and ground state.", "An estimate puts this formula's other structure higher. It rests on a stored DFT result in our DFT code's r²SCAN+rVV10, shifted by a fit to the scale of our DFT code's r²SCAN. Only the shift depends on a structure that a learned potential relaxed."]}, "run_times": {"this_property": ["Our DFT code, r²SCAN single point (8 atoms, 75 k-points): 8 s on 4 vCPUs (AMD EPYC).", "Our DFT code, HSE06 single point with band energies, 2 runs (8 atoms, 75 k-points): 41 s (bands at 1 k-point) and 57 s (bands at 3 k-points) on 16 vCPUs (AMD EPYC).", "Our DFT code, HSE06 single point (8 atoms, 75 k-points): 34 s on 16 vCPUs (AMD EPYC).", "Our DFT code, r²SCAN single point with band energies (8 atoms, 5×5×5 k-mesh, bands at 4 k-points): 15 s on 4 vCPUs (AMD EPYC).", "Our DFT code, r²SCAN DFPT permittivity and Born charges with their ground state (8 atoms, 75 k-points): 18 min on 4 vCPUs (AMD EPYC).", "Our DFT code, r²SCAN DFPT Γ-point phonons with their ground state (8 atoms, 75 k-points): 13 min on 16 vCPUs (AMD EPYC).", "pydefect, finite-size charge corrections, 39 runs: 2 to 3 s each on 4 vCPUs, summing to 81 s.", "Its runs, timed or not, include those on the perfect crystal, and the semilocal search for the defect's structures."]}}